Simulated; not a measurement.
{"formula": "Cr2MnAuN", "space_group": "Pmm2", "property": "Bader charges", "method": {"name": "r²SCAN, with Bader's analysis of the density", "program": "our DFT code", "known_error": "In our tests on over 100 crystals, our DFT code's and VASP's mean charges of an element differed by 0.01 e in the median, and by about 0.3 e at most, in perchlorates, where our DFT code's match a calculation with all the electrons."}, "notes": ["A Bader charge is not an oxidation state: in a salt it's usually smaller, and in an alloy it also counts how the atoms share the space.", "Our own script averages the atoms' charges, and gives any maximum of the density on a bond between two like atoms of a non-metal or metalloid to those atoms.", "Electrons between the atoms, as in an electride, count as an atom's unless the density has a maximum there.", "The values leave out spin–orbit coupling.", "The remaining notes are on the crystal's structure and ground state.", "r²SCAN can give a metal moments that are too large, or that the real one lacks, and can choose the wrong order.", "r²SCAN's large moments on Cr made several metals' volumes over 5% too large in our tests.", "r²SCAN puts the magnetic metals Cr, Fe and Co too low in energy beside many of their compounds, so this crystal's energy above the hull may be too high."], "values": {"mean_charges_e": {"Cr": 1.05, "Mn": 1.02, "Au": -1.41, "N": -1.7}, "mean_basin_volumes_Å3": {"Cr": 10.5, "Mn": 10.5, "Au": 23.6, "N": 10.0}}, "structure": {"cell": {"a": 3.999, "b": 4.029, "c": 4.034}, "sites": [["Cr", "1a", 0, 0, 0], ["Cr", "1c", 0.5, 0, 0.4656], ["Mn", "1b", 0, 0.5, 0.5232], ["Au", "1d", 0.5, 0.5, 0.994], ["N", "1a", 0, 0, 0.5036]], "relaxed_in": "r²SCAN", "starting_structure": "a calculated one from the Alexandria database"}, "ground_state": {"method": "r²SCAN", "program": "our DFT code", "energy_above_hull_meV_per_atom": 12, "magnetic_order": "antiferromagnetic"}, "notes_on_the_results": {"notes": ["The remaining notes are on the crystal's structure and ground state.", "The crystal's relaxation began in space group P4/mmm with 5 atoms in the primitive cell, and didn't keep that symmetry."]}, "run_times": {"this_property": ["Our DFT code, r²SCAN single point with Bader charges (10 atoms, 648 k-points, spin-polarised): 1.9 min on 16 vCPUs (Intel Xeon)."]}}